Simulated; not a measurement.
{"formula": "Ba2SnTe3", "space_group": "P-3m1", "property": "spin–orbit splittings at the band edges", "method": {"name": "r²SCAN with spin–orbit coupling", "program": "dft", "known_error": "In our tests on 11 semiconductors with no atom heavier than tellurium, r²SCAN's split-off energies were typically 5% under the measured ones (in Carrier and Wei, arXiv:cond-mat/0403409), while its gaps are usually too narrow, and its spin splittings have had only one test against measurement (Sakano et al., arXiv:1205.3005)."}, "notes": ["The bands, and so the gap, were made self-consistent with spin–orbit coupling, with no atom moved.", "The crystal has an inversion, which with time reversal keeps every level twofold, so no band's spins are split.", "The remaining notes are on the crystal's structure and ground state.", "The gap in r²SCAN+rVV10 is typically 20 to 30% too narrow, by our tests.", "With spin–orbit coupling a gap in r²SCAN+rVV10 is usually too narrow, so it needn't be nearer the real one than the gap without."], "caution": "Some of these results are doubtful; see the notes after them.", "values": {"r²SCAN_gap_without_the_coupling_eV": 1.67, "r²SCAN_gap_with_the_coupling_eV": 1.5, "valence_top_at": "A", "conduction_bottom_at": "A", "valence_spin_splitting_meV": 0, "valence_spin_splitting_coefficient_α_eV_Å": 0, "conduction_spin_splitting_meV": 0, "conduction_spin_splitting_coefficient_α_eV_Å": 0}, "structure": {"cell": {"a": 4.808, "c": 11.817}, "sites": [["Ba", "2d", "1/3", "2/3", 0.3235], ["Sn", "1a", 0, 0, 0], ["Te", "1b", 0, 0, 0.5], ["Te", "2d", "1/3", "2/3", 0.8535]], "relaxed_in": "r²SCAN+rVV10", "starting_structure": "a calculated one from the Open Quantum Materials Database"}, "ground_state": {"method": "r²SCAN+rVV10", "program": "dft", "energy_above_hull_meV_per_atom": 55, "magnetic_order": "none"}, "notes_on_the_results": {"notes": ["Without the coupling, the conduction edge at A has three levels within 634 meV. With it, the second pair of levels there lies 606 meV higher than the first, and the third 843 meV higher. The closest fit to one threefold level has a split-off energy of 419 meV. That doesn't count as a value, since levels so far apart may be unrelated, and fit by chance.", "Without the coupling, the valence edge isn't a threefold level that lies clear of the other bands, so it gets no split-off energy."]}, "run_times": {"this_property": ["r²SCAN single point, 2 runs (6 atoms): 6 s (50 k-points) and 13 s (243 k-points) on 4 vCPUs (AMD EPYC).", "r²SCAN single point with band energies, 3 runs (6 atoms, 50 k-points): from 7 s (bands at 11 k-points) to 13 s (bands at 53 k-points) on 4 vCPUs (AMD EPYC), summing to 32 s.", "r²SCAN+SOC single point with band energies (6 atoms, 50 k-points, with a search for the band edges over many further k-points): 10 s on 16 vCPUs (AMD EPYC).", "Together these used 6.1 vCPU-minutes."]}}